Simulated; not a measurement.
{"formula": "ScGa2", "space_group": "Cmmm", "property": "orbital make-up of the electronic states", "method": {"name": "r²SCAN, with Löwdin's projections of the states", "program": "our DFT code", "known_error": "In our tests on 61 crystals, our DFT code and VASP agreed within 0.05 eV on a centre and 1 point on a share nine times in ten, but another choice of orbitals often changes a share by 10 to 60% of itself, and typically moves a centre by 0.1 eV, or by 0.3 for an early metal's d and 0.7 for a metal's p."}, "notes": ["Our DFT code projects the states on free atoms' orbitals, made orthogonal by Löwdin's method, and our own script averages over energy, so counts and shares are approximate.", "A shell's centre is the mean energy of the middle 80% of its filled states, over all its element's atoms, and its marks are the means around their 10% and 90% points. Its count includes its share of the bonds, so a formally empty shell has one too.", "Energies are from the Fermi level, and states are counted down to −17 eV. A shell may have gaps between its marks, so its centre is a mean and needn't be a level. Weight in a distant band can pull a mark far out, and the centre too.", "Densities of states are of both spins, and are converged to about 5%, except beside narrow peaks and in dips. Those at the Fermi level are averaged over about 0.1 eV, so beside a steep edge they take in its tail.", "The rest of the states lies in shells that aren't named, such as most elements' outer s, or in no orbital, as between the atoms. Most metals' empty p shells aren't projected on, so their neighbours' counts and shares take in part of that weight.", "The d shell of Sc is wide enough to take in part of the neighbours' states, so its weight in the filled states and at the Fermi level can be too high.", "The remaining notes are on the crystal's structure and ground state.", "A real form can lie above another if it is made at high pressure or temperature. DFT can also misrank two forms, as r²SCAN puts rutile above anatase, and hcp Co above bcc."], "values": {"filled_shells": {"Sc 3d": {"electrons_per_atom": 2.0, "centre_eV": -1.85, "lower_mark_eV": -5.8, "upper_mark_eV": -0.3}, "Ga 4s": {"electrons_per_atom": 1.1, "centre_eV": -6.22, "lower_mark_eV": -9.3, "upper_mark_eV": -2.3}, "Ga 4p": {"electrons_per_atom": 2.1, "centre_eV": -3.16, "lower_mark_eV": -7.8, "upper_mark_eV": -0.7}}, "states_at_the_fermi_level_per_eV_per_atom": 0.4, "mean_states_per_eV_per_atom_in_ranges_from_the_fermi_level": {"−1.5 to 0 eV": 0.53, "−0.3 to 0 eV": 0.39, "0 to 0.3 eV": 0.41, "0 to 1.5 eV": 0.4}, "shares_at_the_fermi_level_percent": {"Sc 3d": 52, "Ga 4p": 37, "Ga 4s": 8, "the rest": 3}, "states_at_the_fermi_level_per_eV_per_atom_of_its_element": {"Sc 3d": 0.62, "Ga 4s": 0.05, "Ga 4p": 0.22}}, "structure": {"cell": {"a": 4.078, "b": 12.599, "c": 4.123}, "sites": [["Sc", "4i", 0, 0.3473, 0], ["Ga", "2a", 0, 0, 0], ["Ga", "2c", 0.5, 0, 0.5], ["Ga", "4j", 0, 0.1772, 0.5]], "relaxed_in": "r²SCAN", "starting_structure": "a calculated one from the Materials Project"}, "ground_state": {"method": "r²SCAN", "program": "our DFT code", "energy_above_hull_meV_per_atom": 50, "magnetic_order": "none"}, "notes_on_the_results": {"notes": ["Within 1.5 eV of the Fermi level the density of states, per eV and atom and averaged over about 0.1 eV, is highest (0.64) at −1.35 eV. Within 1.5 eV of the Fermi level it is lowest (0.30) at +1.10 eV.", "The remaining notes are on the crystal's structure and ground state.", "The crystal lies 50 meV per atom above another structure of this formula, a measured one (COD 1523235) in space group Imma."]}, "run_times": {"this_property": ["Our DFT code, r²SCAN single point with density of states (6 atoms, 9×9×9 k-mesh, 4,624-point k-mesh for the density of states): 21 s on 16 vCPUs (AMD EPYC)."]}}